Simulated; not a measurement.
{"step": "SiCl* → Cl* + Si*", "face": "W(110)", "about": "Part of a network of reactions for the thermal atomic layer deposition of W on itself. The slab was cut from the crystal at rev-vdW-DF2's lattice (a = 3.172 Å), and is 6.7 Å thick, with its lowest 50% of atoms held. In rev-vdW-DF2's tests of this slab with Cl, CO and an adatom, a finer k-mesh than the energies' moved an energy of adsorption by up to 0.04 eV (2.1%), a wider cell (where the site was the same) by 0.010 eV (0.5%), and more held layers by 0.02 eV (0.8%), where the percentages are of those energies' mean size.", "method": "Plane-wave PAW DFT in our DFT code. rev-vdW-DF2 made the structures and vibrations, from starts that learned potentials proposed, and r²SCAN+rVV10, optB88-vdW and RPBE are single points on those structures. optB88-vdW is close kin to rev-vdW-DF2, so their agreement shows little, and RPBE has no dispersion, so it binds large fragments too weakly. A star marks what is adsorbed. Each fragment is alone in its cell on a clean face, where a film that grows is crowded and rough. Energies are electronic, with no zero-point energy unless they say so. The slab is W64, with its lowest 32 atoms held, in a cell of 1.14 nm² by 25 Å, with a dipole correction. Its k-mesh is 3×3 for structures and 3×3 for energies, which are extrapolated from a Gaussian smearing of 0.2 eV. Each energy had a search for lower electronic states. rev-vdW-DF2's also tested for a magnet, and the other methods have spin only where it found one. Wavenumbers are with the slab held still, so by the reduced mass the stretch of a bond to one of its atoms is too low, by up to about half where that atom is much the lighter. Reactants and products are each at their lowest found, and apart, from runs that aren't among those timed here. Atoms count as bonded within 1.22 times the sum of their covalent radii plus 0.1 Å, and hollows of different stacking aren't told apart.", "search": "The learned potential PET-MAD began 18 scans and 40 guesses with the bonds half made, and refined the lowest, which it also tried at 24 other places. Another learned potential climbed from 32 copies of the lowest tops. DFT tried 3 of the lowest paths, and a lower one may exist. Moves between sites and conformers are taken to be faster than the step. One calculator jumped between all these structures, which is the likely cause of any warning on its trajectory's energy.", "known_errors": ["Against 15 barriers of small molecules on Ru, Rh, Ir and NiAl, derived from measurements (three are those of functionals that match molecular beams, one of them RPBE), the mean absolute error was 0.41 eV (46% of the mean size) in rev-vdW-DF2, 0.50 (55%) in r²SCAN+rVV10, 0.35 (39%) in optB88-vdW and 0.16 (18%) in RPBE. On average rev-vdW-DF2 put the 7 from the gas 0.56 eV (77%) too low, the 5 splittings on the surface 0.29 eV (31%) too low and the 3 recombinations 0.28 eV (22%) too high. In rev-vdW-DF2, 29 differences between them of over 0.2 eV (0.87 on average) were 58% off, and 86% had the right sign. So rev-vdW-DF2 missed our pass mark (0.2 eV and 25%, with differences under 50% off and 85% right in sign). RPBE met it. Trends between faces are barely tested. No measured case had a halogen, a precursor or a large ligand, or was on Mo or a silicide.", "A random 162 steps were searched again on PET-MAD alone, about three times as hard and from another seed. In rev-vdW-DF2 its top was over 0.1 eV lower (about 14% of a typical barrier) in 24, and that much higher in 11. Only 10 of the lower ones were converged saddles that lead to the products, and those were at most 0.5 eV lower.", "As a test of the program alone, VASP made r²SCAN+rVV10 single points on the same structures for 1099 steps of smaller fragments without spin. Its barriers differed from our DFT code's by a mean 0.004 eV (0.6% of their mean size), and by at most 0.03."], "outcome": "The top is a saddle that was converged on DFT's forces, with a negative curvature along its mode. DFT relaxations from its two sides gave the structures before and after it. Those could stop at 0.05 eV/Å, so either may be a shelf and no true minimum. The saddle's mode hardly changes the reacting Si–Cl distance, so it's mainly another motion, such as a turn, a slide or an approach to the slab.", "top_above_the_reactants_eV": {"rev-vdW-DF2": 0.4, "r²SCAN+rVV10": 0.46, "optB88-vdW": 0.41, "RPBE": 0.55, "range": "0.15 eV, 33% of their mean size (0.06 eV without RPBE)"}, "reaction_energy_eV": {"rev-vdW-DF2": -0.7, "r²SCAN+rVV10": -0.77, "optB88-vdW": -0.65, "RPBE": -0.33, "range": "0.44 eV, 72% of their mean size (0.12 eV without RPBE)", "signs": "agree"}, "rates": {"about": "By transition-state theory, at kT/h over the highest in free energy of the top and the two sides, with no tunnelling, diffusion or count of equivalent paths. Where two fragments meet, a constant is per site, and is to be multiplied by both coverages. The adsorbate's atoms vibrate harmonically on a rigid slab, with imaginary modes and those under 50 cm⁻¹ raised to that, which understates the entropy of what is loosely bound.", "°C": [200, 300, 400], "forward": {"rev-vdW-DF2_zero_point_change_to_the_top_eV": -0.01, "rev-vdW-DF2_prefactor_over_the_top_at_300_°C_per_s": "1.4e+12", "log10_rate_constant_per_s": {"rev-vdW-DF2": [7.9, 8.7, 9.2], "r²SCAN+rVV10": [7.4, 8.2, 8.8], "optB88-vdW": [7.9, 8.6, 9.2], "RPBE": [6.4, 7.4, 8.1], "range": [1.5, 1.3, 1.1], "range_without_RPBE": [0.5, 0.5, 0.4]}}, "backward": {"rev-vdW-DF2_zero_point_change_to_the_top_eV": -0.01, "rev-vdW-DF2_prefactor_over_the_top_at_300_°C_per_s": "5.5e+12", "log10_rate_constant_per_s": {"rev-vdW-DF2": [1.1, 3.1, 4.5], "r²SCAN+rVV10": [-0.3, 2.0, 3.6], "optB88-vdW": [1.5, 3.5, 4.9], "RPBE": [3.4, 5.0, 6.2], "range": [3.7, 3.0, 2.6], "range_without_RPBE": [1.8, 1.5, 1.3]}}}, "in_rev-vdW-DF2": {"apart": {"SiCl*": "Si to 4 W", "Cl*": "Cl to 3 W", "Si*": "Si to 4 W"}, "along_the_path": {"before": {"eV_against_the_top_on_the_structures_mesh": -0.4, "parting_Si1–Cl2_Å": 2.07, "bonded": "Si to 4 W"}, "top": {"eV_against_the_top_on_the_structures_mesh": 0.0, "parting_Si1–Cl2_Å": 2.17, "bonded": "Si to 4 W"}, "after": {"eV_against_the_top_on_the_structures_mesh": -1.11, "parting_Si1–Cl2_Å": 3.9, "bonded": "Si to 4 W; Cl to 3 W"}}, "at_the_top": {"bonds_to_the_slab_Å": {"Si1–W(s)": [2.46, 2.46, 2.71, 2.91]}, "own_bonds_Å": {"Si1–Cl2": 2.17}, "bader_charge_e": -0.41, "bader_charges_e": {"Si1": 0.28, "Cl2": -0.69}, "work_function_eV": {"clean": 5.02, "with_it": 5.11}, "d_band_centre_of_the_bonded_atoms_when_clean_eV": 0.0, "largest_move_of_a_slab_atom_Å": 0.09, "wavenumbers_cm-1": "75i 71 127 256 282 434", "structure_Å": "Si1 0.00 0.00 1.78; Cl2 -1.40 0.99 3.11; W(s) -1.72 1.22 0.08; W(s) -0.86 -1.45 -0.02; W(s) 1.08 1.29 -0.02; W(s) 1.93 -1.36 0.08"}}, "run_times": ["a search for a fragment's poses with the learned potential PET-MAD (66 atoms): 88 s on 16 vCPUs (AMD EPYC).", "a search for a step's saddles with the learned potential PET-MAD (66 atoms): 487 s on 16 vCPUs (AMD EPYC).", "rev-vdW-DF2 search for a saddle and its ends in our DFT code, with the learned potential PET-MAD choosing the steps, 2 runs (66 atoms): 738 to 1,000 s each on 16 vCPUs (AMD EPYC).", "rev-vdW-DF2 relaxation of a slab in our DFT code (64 atoms): 78 s on 16 vCPUs (Intel Xeon).", "rev-vdW-DF2 single point on a slab in our DFT code, with a search for lower electronic states, 3 runs (64 to 66 atoms): 122 to 322 s each on 16 vCPUs (AMD EPYC, Intel Xeon).", "r²SCAN+rVV10 single point on a slab in our DFT code, with a search for lower electronic states, 2 runs (64 to 66 atoms): 151 to 204 s each on 16 vCPUs (AMD EPYC, Intel Xeon).", "optB88-vdW single point on a slab in our DFT code, with a search for lower electronic states, 2 runs (64 to 66 atoms): 45 to 138 s each on 16 vCPUs (AMD EPYC, Intel Xeon).", "RPBE single point on a slab in our DFT code, with a search for lower electronic states, 2 runs (64 to 66 atoms): 29 to 34 s each on 16 vCPUs (AMD EPYC).", "searches for saddles and their ends with a learned potential, and not DFT (66 atoms): 14 s on one shared H100.", "rev-vdW-DF2 force constants of an adsorbate by finite differences in our DFT code (66 atoms): 304 s on 16 vCPUs (AMD EPYC)."]}